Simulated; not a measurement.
{"formula": "CaUO3", "space_group": "Pmma", "property": "magnetic ground state among collinear orders", "method": {"name": "r²SCAN+U (U = 1 eV on uranium)", "program": "dft", "known_error": "On oxides and halides of Ce and uranium we have tested it on only two measured magnets, which are too few to give its error."}, "notes": ["The moments are spins alone, and a site's is that within a sphere whose radius is about 0.4 of its atom's shortest bond.", "The values with spin–orbit coupling rest on a further run, with no atom moved and the spins started along c. All the others leave it out. A small change in an actinide's spin doesn't show that the coupling matters little.", "The moments on uranium are the spins alone, without the orbital moment, which opposes the spin and is usually as large or larger. The real moments on uranium, and their order, may be quite different, or they may vanish.", "In our tests on UO₂, CeO₂ and CeF₃, the gap in r²SCAN+U was about 1 to 3 eV too narrow (against the measured gaps in Chen and Kaltsoyannis, J. Phys. Chem. C 126, 11426, 2022; Lukens et al., Chemical Science, 2023; and Itoh et al., Journal of Luminescence, 2009).", "With spin–orbit coupling a gap in r²SCAN+U is usually too narrow, so it needn't be nearer the real one than the gap without."], "caution": "Some of these results are doubtful; see the notes after them.", "values": {"magnetic_order": "antiferromagnetic", "kind_of_order_is_decided_in_this_method": true, "net_moment_μB_per_formula_unit": 0.0, "site_moments_μB": {"U": [1.5, -1.5]}, "with_spin_orbit": {"sizes_of_spin_moments_μB": {"U": 1.42}}, "without_it_on_the_same_k_points": {"sizes_of_spin_moments_μB": {"U": 1.5}}, "list_of_orders": [{"order": "the ground state's order (spins opposed in all of the U–U pairs at 3.75 Å, all at 3.79 Å and all at 5.55 Å)", "energy_meV_per_magnetic_atom": -23}, {"order": "spins opposed in half of the U–U pairs at 3.75 Å, all at 3.79 Å and all at 5.55 Å", "energy_meV_per_magnetic_atom": -22}, {"order": "spins opposed in all of the U–U pairs at 3.75 Å, all at 3.79 Å and none at 5.55 Å", "energy_meV_per_magnetic_atom": -22}, {"order": "spins opposed in half of the U–U pairs at 3.75 Å, all at 3.79 Å and none at 5.55 Å", "energy_meV_per_magnetic_atom": -22}, {"order": "parallel spins", "energy_meV_per_magnetic_atom": 0}]}, "structure": {"cell": {"a": 7.44, "b": 3.794, "c": 5.548}, "sites": [["Ca", "2a", 0, 0, 0], ["U", "2f", 0.25, 0.5, 0.4596], ["O", "2e", 0.25, 0, 0.2469], ["O", "4j", 0.047, 0.5, 0.7369]], "relaxed_in": "r²SCAN+U (U = 1 eV on uranium)", "starting_structure": "a calculated one from the Alexandria database"}, "ground_state": {"method": "r²SCAN+U", "program": "dft", "energy_above_hull_meV_per_atom": 87}, "notes_on_the_results": {"notes": ["By their coarse meshes of k-points, the list's energies can be several meV off.", "Spins are opposed in all of the U–U pairs at 3.75 Å and in all at 3.79 Å.", "This is the lowest state found from 13 collinear starts. The list's distances and energies, per U, are from rougher runs with fewer k-points, on the structure relaxed from parallel spins. With the full k-points, and relaxed only where that promised a gain, this state lies 22 meV per U below parallel spins. Relaxing this order promised next to no gain, so its structure is the one to which the parallel start relaxed. The list leaves out further states, from −22 up.", "The electrons with a U may settle in several states, and this is the lowest that a search found in this cell."]}}